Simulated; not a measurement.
{"formula": "C6H4Cl2N2NiS", "space_group": "Pmma", "property": "band gap", "method": {"name": "HSE06, without phonons or spin–orbit coupling", "program": "dft", "known_error": "In our tests on 44 magnetic insulators of 3d metals, HSE06 missed the measured gap, mostly an edge of absorption, by 0.7 eV on average, and was usually too wide."}, "notes": ["HSE06's band edges were sought on its k-mesh, at points where the ground state's bands lie at or near their edges, and where its own levels pointed to a narrower gap. So a place that symmetry doesn't fix is usually taken from those bands, and is only rough.", "Coordinates of k are in the reciprocal axes of the conventional cell.", "The remaining notes are on the crystal's structure and ground state.", "r²SCAN+rVV10 can choose the wrong magnetic order, or give one to a crystal that really has none."], "structure": {"cell": {"a": 12.598, "b": 3.53, "c": 8.707}, "sites": [["Ni", "2a", 0, 0, 0], ["C", "4i", 0.1361, 0, 0.3741], ["C", "4i", 0.1929, 0, 0.2347], ["C", "4i", 0.1937, 0, 0.5074], ["N", "4i", 0.1527, 0, 0.0908], ["H", "4i", 0.0505, 0, 0.3731], ["H", "4i", 0.1525, 0, 0.6166], ["S", "2e", 0.25, 0, 0.9691], ["Cl", "4j", 0.0516, 0.5, 0.8269]], "relaxed_in": "r²SCAN+rVV10", "starting_structure": "a measured one from the Crystallography Open Database"}, "values": {"band_gap_eV": 2.17, "gap_type": "indirect", "valence_top_at": "Γ", "conduction_bottom_at": "zone-boundary point k = (0, 0.5, 0.5)", "least_direct_gap_eV": 2.98, "least_direct_gap_at": "near k = (0.22, 0.5, 0.42)"}, "ground_state": {"method": "r²SCAN+rVV10", "program": "dft", "energy_above_hull_meV_per_atom": 249, "band_gap_eV": 1.54, "magnetic_order": "antiferromagnetic"}, "run_times": {"this_property": ["HSE06 single point with band energies (32 atoms, 24 k-points, bands at 6 k-points, spin-polarised): 58 s on 16 vCPUs (AMD EPYC)."]}}